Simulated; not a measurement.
{"formula": "MgPd6Ga", "space_group": "Cmmm", "property": "optical response and colour of a metal", "method": {"name": "r²SCAN", "program": "dft", "known_error": "In our tests on 21 metals, its reflectance near 633 nm missed the measured one by 4 percentage points in the median, but by 19 to 28 in copper, TiN and AuAl₂, and in an earlier test by 38 in VN."}, "notes": ["The spectrum is that of independent particles, without local fields or spin–orbit coupling. The free electrons' damping isn't calculated, but taken as 0.1 eV. The transitions between bands are smeared by 0.1 eV, and their lifetimes, which would smooth peaks and dips, are left out.", "A reflectance is a flat surface's at normal incidence, and the colour is that of its mirror reflection in daylight. They and ε are means over polarisations. The film is free-standing and has that mean ε, and the sunlight is AM1.5G. The sphere is far smaller than the wavelength, and a value for a range is a mean over photon energy.", "The lowest plasmon is taken as the first energy at which ε₁ rises through zero with an ε₂ under 2, or under 5 if that zero is sharp."], "values": {"unscreened_plasma_energy_of_free_electrons_eV": 4.55, "least_unscreened_plasma_energy_over_polarisations_eV": 3.82, "polarisation_of_plasmon_and_onset": "along a", "lowest_plasmon_eV": null, "interband_onset_eV": null, "reflectance_percent": {"450 nm": 55, "550 nm": 60, "633 nm": 63, "650 nm": 62}, "permittivity_at_633_nm": {"ε1": -7.5, "ε2": 21}, "interband_ε2": {"0.5 eV": 86, "0.75 eV": 56, "1 eV": 34, "1.25 eV": 22, "1.5 eV": 21, "2 eV": 20, "3 eV": 11, "5 eV": 5.8}, "plasmonic_quality_−ε1/ε2_at_633_nm": 0.36, "colour_CIELAB": {"L*": 82, "a*": 0, "b*": 5, "C*": 5}, "sunlight_absorbed_by_an_opaque_piece_percent": 35, "daylight_through_a_10_nm_film_percent": 24, "width_of_hyperbolic_range_eV": 0.0, "absorption_of_a_small_sphere_in_water_um2_per_um3": {"400 to 700 nm": 19, "700 to 1350 nm": 5.1}, "mean_interband_ε2_from_800_to_2500_nm": 40}, "structure": {"cell": {"a": 7.229, "b": 8.106, "c": 4.086}, "sites": [["Mg", "2a", 0, 0, 0], ["Pd", "4e", 0.25, 0.25, 0], ["Pd", "4h", 0.2927, 0, 0.5], ["Pd", "4j", 0, 0.218, 0.5], ["Ga", "2b", 0.5, 0, 0]], "relaxed_in": "r²SCAN", "starting_structure": "a calculated one from the Alexandria database"}, "ground_state": {"method": "r²SCAN", "program": "dft", "energy_above_hull_meV_per_atom": 29, "magnetic_order": "none"}, "notes_on_the_results": {"notes": ["The free electrons' plasma energy is 4.55 eV (5.2 along a, 3.8 along b and 4.5 along c). The plasmon is given for light polarised along a, where the crystal conducts best. That polarisation's ε₁ first rises through zero at 6.95 eV, but with an ε₂ of 3.2 that is too damped to count as a plasmon. With such a loss a zero counts only if its width is under a fifth of its energy, and this one's width is more than that energy. That polarisation has no plasmon up to 24 eV.", "For light polarised along a, the ε₂ of the transitions between bands is already over 1 at 0.3 eV, the lowest energy that is looked at, so no onset is given.", "At 633 nm, depending on the polarisation, it reflects 62% along a, 64% along b and 62% along c, a contrast of 2 points.", "The absorption of a small sphere of it in water has no strong, clear peak between 0.5 and 5 eV, but rises to 86 μm² per μm³ by 5 eV. The sphere's plasmon needs ε₁ near −3.5 and a small ε₂.", "From 6.95 eV to 7.45 eV, ε₁ is negative for one polarisation and positive for another. But to count as hyperbolic it has to be larger in size than ε₂ in both, and no such range is 0.05 eV wide. Within that stretch it comes nearest at 7.13 eV, where ε is 0.08 + 3.2i along a, 0.17 + 3.1i along b and −0.17 + 3.0i along c."]}, "run_times": {"this_property": ["r²SCAN single point with independent-particle optics (8 atoms, 512 k-points, 134 bands, k·p interpolation between the k-points): 2.7 min on 4 vCPUs (AMD EPYC)."]}}